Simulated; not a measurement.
{"formula": "BaGeF6", "space_group": "R-3", "property": "band gap", "method": {"name": "HSE06, without phonons or spin–orbit coupling, but for the values that name the coupling", "program": "dft"}, "structure": {"cell": {"a": 7.292, "c": 7.108}, "sites": [["Ba", "3a", 0, 0, 0], ["Ge", "3b", 0, 0, 0.5], ["F", "18f", 0.0795, 0.2257, 0.6515]], "relaxed_in": "r²SCAN", "starting_structure": "a calculated one from the Alexandria database"}, "values": {"band_gap_eV": 8.71, "gap_type": "direct", "valence_top_at": "Γ", "conduction_bottom_at": "Γ", "least_direct_gap_eV": 8.71, "band_gap_with_spin_orbit_eV": 8.71}, "ground_state": {"method": "r²SCAN", "program": "dft", "energy_above_hull_meV_per_atom": 0, "band_gap_eV": 7.21, "magnetic_order": "none"}, "notes_on_the_results": {"notes": ["Spin–orbit coupling doesn't change the gap in r²SCAN on this structure, and so is taken not to change HSE06's."], "on_the_method": {"known_error": "In our tests on 19 halides to which it gave over 6 eV, HSE06 was 2 eV narrower than the measured gap on average."}}, "run_times": {"this_property": ["HSE06 single point with band energies (8 atoms, 54 k-points, bands at 2 k-points): 12 s on 16 vCPUs (AMD EPYC).", "r²SCAN+SOC single point with band energies (8 atoms, 100 k-points, with a search for the band edges over many further k-points): 14 s on 16 vCPUs (AMD EPYC).", "Together these used 6.9 vCPU-minutes.", "Of these, the runs added for a study of the band edges with spin–orbit coupling (methods run: r²SCAN+SOC) used 3.7 vCPU-minutes.", "A calculation may also rest on runs that weren't added for it."]}}